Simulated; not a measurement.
{"formula": "HfNi15Sb4", "space_group": "P4/mmm", "property": "Bader charges", "method": {"name": "r²SCAN, with Bader's analysis of the density", "program": "our DFT code", "known_error": "In our tests on over 100 crystals, our DFT code's and VASP's mean charges of an element differed by 0.01 e in the median, and by about 0.3 e at most, in perchlorates, where our DFT code's match a calculation with all the electrons."}, "notes": ["Sites are numbered by element in the order of the structure's list, and are given only where an element's atoms differ by 0.05 e or more.", "A Bader charge is not an oxidation state: in a salt it's usually smaller, and in an alloy it also counts how the atoms share the space.", "Our own script averages the atoms' charges, and gives any maximum of the density on a bond between two like atoms of a non-metal or metalloid to those atoms.", "Electrons between the atoms, as in an electride, count as an atom's unless the density has a maximum there.", "The values leave out spin–orbit coupling."], "caution": "The crystal's structure or ground state is in some doubt; see the notes after the results.", "values": {"mean_charges_e": {"Hf": 1.6, "Ni": -0.19, "Sb": 0.3}, "charges_of_unlike_sites_e": {"Ni1": -0.48, "Ni2": -0.1, "Ni3": -0.11, "Ni4": -0.1, "Ni5": -0.32, "Ni6": -0.1}, "mean_basin_volumes_Å3": {"Hf": 11.9, "Ni": 11.6, "Sb": 16.3}}, "structure": {"cell": {"a": 3.696, "c": 18.425}, "sites": [["Hf", "1a", 0, 0, 0], ["Ni", "1c", 0.5, 0.5, 0], ["Ni", "2e", 0, 0.5, 0.5], ["Ni", "2h", 0.5, 0.5, 0.2005], ["Ni", "2h", 0.5, 0.5, 0.3996], ["Ni", "4i", 0, 0.5, 0.1001], ["Ni", "4i", 0, 0.5, 0.2997], ["Sb", "2g", 0, 0, 0.2], ["Sb", "2g", 0, 0, 0.4]], "relaxed_in": "r²SCAN", "starting_structure": "a calculated one from the Alexandria database"}, "ground_state": {"method": "r²SCAN", "program": "our DFT code", "energy_above_hull_meV_per_atom": 35, "magnetic_order": "ferromagnetic", "kind_of_order_is_decided_in_this_method": false}, "notes_on_the_results": {"notes": ["The remaining notes are on the crystal's structure and ground state.", "The magnetic order is undecided, since the lowest states are too close to rank with confidence. DFT often gives a metal weak moments that the real one lacks, so this one's may not be real."]}, "run_times": {"this_property": ["Our DFT code, r²SCAN single point with Bader charges (20 atoms, 900 k-points, spin-polarised): 8.8 min on 16 vCPUs (Intel Xeon)."]}}